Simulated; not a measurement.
{"formula": "Sc5TiRu6", "space_group": "Cmmm", "property": "electric field gradients and quadrupole couplings", "method": {"name": "r²SCAN", "program": "dft", "known_error": "In our tests on 74 crystals, 83 quadrupole couplings of various elements lay typically 10% from the measured ones, and within 25% four times in five, though small ones can be far off."}, "caution": "Some of these results are doubtful; see the notes after them.", "structure": {"cell": {"a": 4.482, "b": 13.439, "c": 6.348}, "sites": [["Sc", "2a", 0, 0, 0], ["Sc", "4i", 0, 0.3335, 0], ["Sc", "4j", 0, 0.3337, 0.5], ["Ti", "2d", 0, 0, 0.5], ["Ru", "4l", 0, 0.5, 0.2591], ["Ru", "8n", 0, 0.1625, 0.2549]], "relaxed_in": "r²SCAN", "starting_structure": "a calculated one from the Alexandria database"}, "values": {"sites": null}, "ground_state": {"method": "r²SCAN", "program": "dft", "energy_above_hull_meV_per_atom": 7, "magnetic_order": "none"}, "notes_on_the_results": {"notes": ["The gradients are for atoms at rest. Vzz is the tensor's principal value of largest size, in 10²¹ V/m², and η its asymmetry. C_Q is the size of eQVzz/h, for ⁴⁵Sc, which has spin 7/2 and Q = −220 mb (Stone, IAEA, INDC(NDS)-0833, 2021). A site's number counts its element's sites in the structure's order. None is given as a value, since a gradient at Sc didn't settle.", "At Sc1, Vzz = −0.89 along c and η = 0.54, so ⁴⁵Sc has C_Q = 4.72 MHz and its highest NQR line at 0.980 MHz.", "At Sc2, Vzz = −0.186 along a and η = 0.76, so ⁴⁵Sc has C_Q = 0.990 MHz and its highest NQR line at 0.199 MHz. A coarser mesh of k-points changes it by 24%.", "The gradient at Sc3 didn't settle, since its Vzz of about +0.37 changes by 0.10 on a coarser mesh of k-points.", "Vzz at other sites: Ti −0.17, Ru1 −1.18, Ru2 −0.54.", "At another element's site that isn't called unsure, a coarser mesh of k-points may change the gradient by up to a quarter, or by 0.04 × 10²¹ V/m² where it is small."]}, "run_times": {"this_property": ["r²SCAN single point with electric field gradients, 2 runs (12 atoms): 11 s (480 k-points) and 20 s (960 k-points) on 16 vCPUs."]}}